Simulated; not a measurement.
{"formula": "NaMgF3", "space_group": "Pnma", "property": "phonon spectrum", "method": {"name": "harmonic phonons by finite displacements in r²SCAN", "program": "The DFT code for the forces and phonopy 4.13 for the interpolation, with our own scripts for the force constants and sums", "known_error": "In our tests of r²SCAN on insulators without moments, the highest optical frequency at Γ, without any longitudinal shift, was typically 1.3% from the measured one (91 crystals) and the entropy at 298 K 1.2% (62), with nine in ten within about 6 and 4%, but one soft polar mode was 30% too low."}, "notes": ["The force constants are from frozen waves at 8 distinct wavevectors, on a superlattice that is at least 10 Å across.", "The LO–TO splitting is from Born charges and ε∞ found by perturbation theory with r²SCAN.", "The optical frequencies at Γ are without the shift of the longitudinal modes.", "The sums over the modes are given whether or not the crystal survives to each temperature, and leave out anharmonicity and thermal expansion.", "An instability between the calculated wavevectors could be missed, as could a weak one to a uniform strain.", "The Debye temperature is that of a Debye spectrum with the same mean frequency, and can lie far from the usual one, which rests on the sound waves.", "The dispersion's lines are in the reciprocal axes of the conventional cell, and run from Γ up to the wave that doubles the primitive cell. A point with * is interpolated, which is least sure for the lowest branches, and can make a real mode imaginary. At ζ = 0 the longitudinal modes have their shift for that direction.", "Wavevectors q are in the reciprocal axes of the conventional cell.", "The remaining notes are on the crystal's structure and ground state.", "The gap of a halide in r²SCAN is typically 25 to 35% too narrow, by our tests."], "caution": "The crystal's structure or ground state is in some doubt; see the notes after the results.", "values": {"has_imaginary_modes": false, "highest_frequency_cm-1": 596, "optical_frequencies_at_gamma_cm-1": [100, 101, 102, 132, 138, 144, 145, 149, 150, 156, 162, 171, 171, 176, 189, 190, 200, 201, 204, 218, 218, 221, 226, 231, 248, 248, 253, 255, 278, 280, 280, 286, 297, 305, 311, 312, 316, 316, 331, 364, 365, 369, 404, 409, 409, 446, 451, 466, 475, 482, 482, 483, 486, 490, 491, 494, 500], "highest_longitudinal_frequency_at_gamma_cm-1": 596, "frequencies_at_zone_boundary_cm-1": {"q = (0, 1/2, 0)": [73, 73, 81, 81, 105, 105, 126, 126, 134, 134, 149, 149, 153, 153, 176, 176, 188, 188, 197, 197, 208, 208, 218, 218, 230, 230, 245, 245, 264, 264, 283, 283, 283, 283, 297, 297, 304, 304, 316, 316, 322, 322, 366, 366, 380, 380, 421, 421, 434, 434, 435, 435, 481, 481, 488, 488, 511, 511, 564, 564], "q = (1/2, 0, 1/2)": [92, 92, 97, 97, 114, 114, 132, 132, 156, 156, 159, 159, 162, 162, 183, 183, 186, 186, 190, 190, 203, 203, 211, 211, 223, 223, 236, 236, 241, 241, 255, 255, 276, 276, 276, 276, 298, 298, 305, 305, 331, 331, 366, 366, 443, 443, 447, 447, 467, 467, 477, 477, 481, 481, 483, 483, 490, 490, 492, 492], "q = (0, 1/2, 1/2)": [95, 95, 103, 103, 109, 109, 116, 116, 143, 143, 152, 152, 164, 164, 164, 164, 179, 179, 188, 188, 200, 200, 220, 220, 242, 242, 247, 247, 262, 262, 264, 264, 287, 287, 288, 288, 330, 330, 333, 333, 339, 339, 349, 349, 385, 385, 388, 388, 446, 446, 449, 449, 457, 457, 460, 460, 553, 553, 555, 555], "q = (1/2, 1/2, 0)": [95, 95, 95, 95, 117, 117, 117, 117, 146, 146, 146, 146, 170, 170, 170, 170, 193, 193, 193, 193, 217, 217, 217, 217, 248, 248, 248, 248, 265, 265, 265, 265, 279, 279, 279, 279, 332, 332, 332, 332, 346, 346, 346, 346, 377, 377, 377, 377, 452, 452, 452, 452, 454, 454, 454, 454, 557, 557, 557, 557], "q = (0, 0, 1/2)": [102, 102, 102, 102, 113, 113, 123, 123, 136, 136, 143, 143, 161, 161, 166, 166, 180, 180, 190, 190, 207, 207, 208, 208, 216, 216, 250, 250, 267, 267, 280, 280, 289, 289, 292, 292, 308, 308, 308, 308, 346, 346, 349, 349, 397, 397, 404, 404, 447, 447, 451, 451, 455, 455, 486, 486, 526, 526, 557, 557], "q = (1/2, 0, 0)": [102, 102, 105, 105, 116, 116, 127, 127, 138, 138, 141, 141, 149, 149, 170, 170, 184, 184, 200, 200, 209, 209, 226, 226, 238, 238, 247, 247, 258, 258, 268, 268, 286, 286, 290, 290, 303, 303, 316, 316, 338, 338, 365, 365, 379, 379, 403, 403, 448, 448, 451, 451, 458, 458, 485, 485, 525, 525, 559, 559], "q = (1/2, 1/2, 1/2)": [113, 113, 113, 113, 123, 123, 123, 123, 142, 142, 142, 142, 170, 170, 170, 170, 190, 190, 190, 190, 199, 199, 199, 199, 237, 237, 237, 237, 260, 260, 260, 260, 278, 278, 278, 278, 305, 305, 305, 305, 352, 352, 352, 352, 414, 414, 414, 414, 468, 468, 468, 468, 482, 482, 482, 482, 513, 513, 513, 513]}, "dispersion_cm-1": {"(ζ, 0, 0)": {"ζ = 0": [0, 0, 0, 100, 101, 102, 132, 138, 145, 149, 150, 152, 156, 162, 171, 171, 176, 189, 198, 200, 204, 218, 218, 218, 221, 226, 236, 248, 248, 253, 255, 278, 280, 280, 286, 297, 311, 312, 316, 316, 331, 362, 364, 365, 369, 404, 409, 409, 446, 451, 466, 475, 482, 483, 486, 490, 491, 493, 500, 595], "ζ = 1/4*": [59, 59, 98, 111, 111, 118, 123, 132, 139, 144, 145, 152, 152, 155, 159, 169, 172, 189, 198, 202, 208, 209, 214, 219, 232, 241, 245, 246, 251, 256, 260, 280, 283, 287, 293, 303, 305, 305, 309, 311, 338, 348, 359, 365, 378, 400, 403, 422, 430, 430, 441, 476, 479, 480, 484, 486, 512, 513, 519, 586], "ζ = 1/2": [102, 102, 105, 105, 116, 116, 127, 127, 138, 138, 141, 141, 149, 149, 170, 170, 184, 184, 200, 200, 209, 209, 226, 226, 238, 238, 247, 247, 258, 258, 268, 268, 286, 286, 290, 290, 303, 303, 316, 316, 338, 338, 365, 365, 379, 379, 403, 403, 448, 448, 451, 451, 458, 458, 485, 485, 525, 525, 559, 559]}, "(0, ζ, 0)": {"ζ = 0": [0, 0, 0, 100, 101, 126, 132, 138, 144, 145, 149, 150, 156, 162, 171, 171, 189, 190, 200, 201, 204, 207, 218, 218, 221, 226, 231, 248, 248, 253, 255, 279, 280, 280, 286, 305, 311, 312, 316, 316, 331, 346, 364, 365, 369, 404, 409, 417, 446, 451, 466, 479, 482, 482, 483, 486, 490, 494, 500, 596], "ζ = 1/4*": [39, 42, 73, 95, 99, 114, 119, 131, 133, 149, 150, 151, 156, 168, 171, 171, 186, 189, 195, 203, 210, 210, 217, 218, 223, 229, 239, 248, 251, 252, 263, 279, 281, 283, 296, 305, 307, 310, 311, 315, 328, 350, 355, 365, 368, 407, 414, 421, 422, 444, 447, 456, 480, 482, 486, 489, 503, 507, 528, 588], "ζ = 1/2": [73, 73, 81, 81, 105, 105, 126, 126, 134, 134, 149, 149, 153, 153, 176, 176, 188, 188, 197, 197, 208, 208, 218, 218, 230, 230, 245, 245, 264, 264, 283, 283, 283, 283, 297, 297, 304, 304, 316, 316, 322, 322, 366, 366, 380, 380, 421, 421, 434, 434, 435, 435, 481, 481, 488, 488, 511, 511, 564, 564]}, "(0, 0, ζ)": {"ζ = 0": [0, 0, 0, 100, 101, 102, 132, 138, 144, 145, 150, 153, 156, 162, 171, 176, 189, 190, 194, 200, 201, 204, 218, 218, 221, 226, 231, 248, 253, 254, 255, 278, 280, 284, 286, 297, 305, 311, 312, 316, 331, 361, 364, 365, 369, 409, 409, 421, 446, 451, 466, 475, 482, 482, 483, 486, 491, 494, 500, 595], "ζ = 1/4*": [55, 60, 94, 109, 111, 115, 130, 132, 138, 140, 143, 143, 153, 155, 166, 176, 179, 180, 182, 196, 200, 204, 207, 218, 225, 230, 249, 251, 257, 265, 270, 278, 280, 284, 286, 302, 310, 311, 314, 317, 320, 344, 360, 366, 379, 404, 421, 422, 428, 432, 446, 468, 472, 480, 484, 489, 512, 514, 517, 585], "ζ = 1/2": [102, 102, 102, 102, 113, 113, 123, 123, 136, 136, 143, 143, 161, 161, 166, 166, 180, 180, 190, 190, 207, 207, 208, 208, 216, 216, 250, 250, 267, 267, 280, 280, 289, 289, 292, 292, 308, 308, 308, 308, 346, 346, 349, 349, 397, 397, 404, 404, 447, 447, 451, 451, 455, 455, 486, 486, 526, 526, 557, 557]}}, "density_of_states": {"bin_width_cm-1": 40, "percent_of_modes": [0, 1, 9, 12, 12, 10, 11, 11, 5, 5, 6, 9, 5, 4, 1]}, "mean_frequency_cm-1": 282, "mean_frequency_by_element_cm-1": {"Na": 184, "Mg": 364, "F": 287}, "debye_temperature_of_the_mean_frequency_K": 541, "widest_gap_cm-1": 0, "zero_point_energy_meV_per_atom": 52.5, "vibrational_free_energy_meV_per_atom": {"50 K": 52, "100 K": 51, "200 K": 40, "298 K": 21, "600 K": -76, "1000 K": -262}, "vibrational_entropy_J_per_K_mol_atoms": {"50 K": 1.1, "100 K": 5.2, "200 K": 14.7, "298 K": 22.4, "600 K": 38.3, "1000 K": 50.7}, "isochoric_heat_capacity_J_per_K_mol_atoms": {"50 K": 3.0, "100 K": 9.5, "200 K": 17.7, "298 K": 21.0, "600 K": 23.8, "1000 K": 24.5}, "isochoric_specific_heat_at_298_K_J_per_g_K": 1.01, "mean_on_site_force_constant_N_per_m": {"Na": 53, "Mg": 214, "F": 111}, "rms_displacement_along_one_axis_at_298_K_Å": {"Na": 0.119, "Mg": 0.077, "F": 0.103}, "rms_displacement_along_one_axis_at_0_K_Å": {"Na": 0.067, "Mg": 0.049, "F": 0.063}, "rms_displacement_by_axis_at_298_K_Å": {"Na": {"a": 0.113, "b": 0.129, "c": 0.115}, "Mg": {"a": 0.076, "b": 0.076, "c": 0.078}, "F": {"a": 0.103, "b": 0.105, "c": 0.103}}}, "structure": {"cell": {"a": 5.483, "b": 7.622, "c": 5.318}, "sites": [["Na", "4c", 0.0523, 0.25, 0.486], ["Mg", "4a", 0, 0, 0], ["F", "4c", 0.469, 0.25, 0.595], ["F", "8d", 0.2039, 0.5498, 0.7009]], "relaxed_in": "r²SCAN", "starting_structure": "a measured one from the Crystallography Open Database"}, "ground_state": {"method": "r²SCAN", "program": "dft", "energy_above_hull_meV_per_atom": 0, "magnetic_order": "none"}, "notes_on_the_results": {"notes": ["The zone's boundary is listed only where a wave doubles the cell. The softest mode there has 57% of its kinetic energy on F, 23% on Na and 21% on Mg, and moves the atoms mostly along c.", "The spectrum has no gap wider than 6 cm⁻¹.", "The remaining notes are on the crystal's structure and ground state.", "Only estimates put some other structures of this formula higher, so one may still be lower. They rest partly on a stored DFT result in the DFT code's r²SCAN, and partly on a structure that a learned potential relaxed, and DFT didn't."]}, "run_times": {"this_property": ["r²SCAN single point, 21 runs (20 atoms, 64 k-points): 12 to 25 s each on 4 vCPUs (AMD EPYC), summing to 6.9 min.", "r²SCAN single point, 60 runs (40 atoms, 32 k-points): 12 to 19 s each on 16 vCPUs (AMD EPYC), summing to 16 min.", "r²SCAN DFPT permittivity and Born charges with their ground state (20 atoms, 36 k-points, further k-points of its own for the field's response): 8 s on 16 vCPUs (AMD EPYC).", "phonopy, phonon spectrum and thermal properties from given force constants (20 atoms): 4 s on 4 vCPUs (AMD EPYC).", "phonopy, phonon density of states from given force constants (20 atoms): 2 s on 4 vCPUs (AMD EPYC).", "phonopy, phonon dispersion from given force constants (20 atoms): 2 s on 4 vCPUs (AMD EPYC).", "Together these used 4.7 vCPU-hours."]}}